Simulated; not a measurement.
{"formula": "Sn4TeS3", "space_group": "Pmn2_1", "property": "refractive index and optical absorption", "method": {"name": "r²SCAN+rVV10 by independent particles, moved to HSE06's gap, without excitons, local fields, phonons or spin–orbit coupling", "program": "dft", "known_error": "In our tests on 54 crystals with direct gaps over 1.2 eV, it missed the refractive index measured below the gap by 3% on average, while Abbe numbers were about a quarter too high, and absorption near the edge was often only half the measured."}, "notes": ["If p, d or f levels of Te form a band edge, spin–orbit coupling mixes them, which can brighten a weak or forbidden transition, though not one that parity forbids, and can shrink the spread between polarisations.", "Coordinates of k are in the reciprocal axes of the conventional cell.", "The remaining notes are on the crystal's structure and ground state.", "Without spin–orbit coupling, a narrow gap in r²SCAN+rVV10 of a compound of Sb, Te, Hg or Tl can be too wide as well as too narrow.", "With spin–orbit coupling a gap in r²SCAN+rVV10 is usually too narrow, so it needn't be nearer the real one than the gap without."], "caution": "Some of these results are doubtful; see the notes after them.", "values": {"refractive_index_at_long_wavelengths": 4.37, "electronic_permittivity": 19.1, "refractive_index_at_589_nm": 4.21, "refractive_index_at_589_nm_by_polarisation": {"along a": 5.15, "along b": 3.35, "along c": 4.07}, "birefringence_at_long_wavelengths": 0.268, "birefringence_at_589_nm": 1.796, "abbe_number": null, "onset_of_direct_absorption_at_1_per_μm_eV": 0.82, "onset_above_band_gap_eV": 0.05, "onset_of_direct_absorption_at_10_per_μm_eV": 1.26, "direct_absorption_at_589_nm_per_μm": 53, "efficiency_of_an_ideal_solar_cell_0.5_μm_thick_by_direct_absorption_percent": 23.8}, "structure": {"cell": {"a": 11.802, "b": 6.223, "c": 6.097}, "sites": [["Sn", "2a", 0, 0.2519, 0], ["Sn", "2a", 0, 0.6957, 0.4623], ["Sn", "4b", 0.236, 0.7351, 0.9475], ["Te", "2a", 0, 0.2023, 0.5082], ["S", "2a", 0, 0.6689, 0.0235], ["S", "4b", 0.2525, 0.3225, 0.013]], "relaxed_in": "r²SCAN+rVV10", "starting_structure": "a calculated one from the Alexandria database"}, "ground_state": {"method": "r²SCAN+rVV10", "program": "dft", "energy_above_hull_meV_per_atom": 88, "magnetic_order": "none"}, "notes_on_the_results": {"notes": ["Every transition is moved up by 0.21 eV, which makes the least direct gap 0.79 eV, as in HSE06. The band gap in HSE06 is 0.77 eV, and without phonons nothing is absorbed between the two.", "The transition across r²SCAN+rVV10's least direct gap, at a point near k = (0.24, 0.47, 0.48), is weak: its Kane energy 2|p|²/m is 0.35 eV, as a mean over polarisations (0.86 along a, 0.02 along b and 0.16 along c). That is summed over the 2 transitions within about 0.03 eV of the lowest. The first transition at that point whose mean Kane energy is 1 eV or more lies 0.29 eV higher.", "Some polarisation reaches 1 per μm at 0.79 eV, and at 0.88 eV all of them do, a spread of 0.09 eV. By axis, it is first reached at 0.79 eV along a, 0.88 eV along b and 0.83 eV along c.", "Up to 8 eV, the mean ε₂, smoothed by 0.1 eV, has a peak of 23 at 1.8 eV.", "Light of 589 nm lies above the direct gap, so the index there is the real part of a complex one, which we haven't tested and which can change fast with the wavelength. The mean index doesn't rise from 656 nm to 486, where it is 4.55 and 3.47, so it has no Abbe number.", "Sunlight (AM1.5G) offers 56.7 mA/cm² above the band gap of 0.77 eV, of which a film 500 nm thick on a mirror, with no reflection at its front, absorbs 53.4. With only the radiative loss of a perfect absorber with that gap, a film's efficiency would be 23.8%.", "Spin–orbit coupling, which is left out, narrows the least direct gap by 0.17 eV, and may move the onsets by as much.", "The onsets share the error of HSE06's gap. In our tests on 27 semiconductors to which it gave under 1 eV, HSE06 missed the measured gap by 0.2 eV on average.", "The remaining notes are on the crystal's structure and ground state.", "The crystal's relaxation moved far from the starting structure."]}, "run_times": {"this_property": ["HSE06 single point with band energies (16 atoms, 54 k-points, bands at 11 k-points): 63 s on 32 vCPUs (AMD EPYC).", "r²SCAN+rVV10 single point with independent-particle optics (16 atoms, 72 k-points, 170 bands, k·p interpolation between the k-points): 2.1 min on 4 vCPUs (AMD EPYC).", "r²SCAN+rVV10 single point with independent-particle optics (16 atoms, 72 k-points, 1 k-point for the optics, 25 empty bands): 52 s on 4 vCPUs (AMD EPYC).", "Together these used 46 vCPU-minutes."]}}